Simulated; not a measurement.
{"formula": "Mn3Cr(PO4)6", "space_group": "R3", "property": "surface energy and band edges", "of": {"face": "(1 0 -1 4)", "terminations": ["O, with O at 0.22 Å and MnCrO2 at 0.38 Å beneath it as cut", "MnO2, with MnO at 0.14 Å beneath it as cut"]}, "method": {"name": "r²SCAN on a slab", "program": "dft"}, "notes": ["The cut breaks 7.4 Mn–O (1.85 to 1.90 Å), 2.1 Cr–O (1.79 Å) and 1.1 P–O (1.52 Å) bonds per nm², for the two new faces together.", "The slab's two sides differ, so its energy and stress are their means, and any pair of numbers is in the order of the terminations.", "In r²SCAN+U (U = 1.7 eV on Mn and 1 eV on Cr) the crystal has a gap of 0.41 eV. Here it's relaxed and cut without the U, which our slabs keep only for closed shells, or for magnets with a clear gap. The slab's d or f electrons may still have settled in other orbitals than the crystal's, which isn't checked directly.", "The slab is bare and stoichiometric. A learned potential (PET-OMat) chose its cut and starting positions, from which r²SCAN relaxed it, with its middle held.", "The remaining notes are on the crystal's structure and ground state.", "r²SCAN can choose the wrong magnetic order, or give one to a crystal that really has none."], "caution": "Some of these results are doubtful; see the notes after them.", "structure": {"cell": {"a": 8.094, "c": 21.316}, "sites": [["Mn", "3a", 0, 0, 0], ["Mn", "3a", 0, 0, 0.2155], ["Mn", "3a", 0, 0, 0.508], ["Cr", "3a", 0, 0, 0.7214], ["P", "9b", 0.0003, 0.7219, 0.1116], ["P", "9b", 0.0019, 0.2857, 0.6092], ["O", "9b", 0.0004, 0.81, 0.0489], ["O", "9b", 0.0293, 0.1969, 0.9486], ["O", "9b", 0.0842, 0.2166, 0.5571], ["O", "9b", 0.0913, 0.2224, 0.2651], ["O", "9b", 0.1485, 0.4821, 0.3382], ["O", "9b", 0.1617, 0.6821, 0.437], ["O", "9b", 0.1974, 0.75, 0.1234], ["O", "9b", 0.2017, 0.7518, 0.8313]], "relaxed_in": "r²SCAN", "starting_structure": "a calculated one from the Alexandria database", "slab": {"atoms": 170, "thickness_A": 21.2, "surface_cell": {"a": 8.09, "b": 11.74, "gamma": 90.0}}}, "values": {"mean_surface_energy_J_per_m2": null, "ionisation_energy_eV": null, "electron_affinity_eV": null}, "ground_state": {"method": "r²SCAN", "program": "dft", "energy_above_hull_meV_per_atom": 61, "magnetic_order": "ferrimagnetic"}, "notes_on_the_results": {"notes": ["Those differ slightly, which adds to the error of any difference between the runs, and can by itself fail a check.", "The slab, or the cell that it's set against, may not have kept the crystal's state of spins and orbitals. So its figures are unreliable, and none is given as a value.", "The remaining notes are on the crystal's structure and ground state.", "Without a U, the gap in r²SCAN of a compound with moments on an open d shell can be several times too narrow."], "on_the_method": {"known_error": "None applies, since it gives no value."}}, "run_times": {"this_property": ["The learned potential PET-OMat, first guess at the structure, which DFT may not use (34 atoms): 10 s on 4 vCPUs (Intel Xeon).", "The learned potential PET-OMat, screening and relaxations of candidate slabs, 5 runs: from 7 s (at most 96 atoms) to 12 min (at most 200 atoms, 11 faces) on 16 vCPUs, summing to 26 min.", "r²SCAN single point, 20 runs (spin-polarised): from 47 s (34 atoms, 96 k-points) to 18 min (102 atoms, 49 k-points, cell with vacuum) on 16 vCPUs, summing to 2.1 h.", "r²SCAN single point, 4 runs (170 atoms, 35 k-points, spin-polarised, cell with vacuum): 17 to 46 min each on 32 vCPUs, summing to 2.0 h.", "r²SCAN relaxation in a fixed cell, 10 runs (spin-polarised, cell with vacuum): from 4.4 min (68 atoms, 25 k-points, 5 steps) to 35 min (102 atoms, 20 k-points, 12 steps) on 16 vCPUs, summing to 2.4 h.", "r²SCAN relaxation in a fixed cell, 2 runs (170 atoms, 20 k-points, spin-polarised, cell with vacuum): 18 min (9 steps) and 23 min (10 steps) on 32 vCPUs (Intel Xeon).", "r²SCAN single point with band energies, 3 runs (spin-polarised, cell with vacuum): from 8.7 min (102 atoms, 49 k-points, bands at 20 k-points) to 19 min (170 atoms, 35 k-points, bands at 17 k-points) on 32 vCPUs, summing to 46 min.", "r²SCAN single point with band energies, 3 runs (spin-polarised): from 12 s (34 atoms, 25 k-points, bands at 1 k-point) to 13 min (102 atoms, 49 k-points, bands at 20 k-points, cell with vacuum) on 16 vCPUs (AMD EPYC), summing to 14 min.", "HSE06 single point with band energies (34 atoms, 25 k-points, bands at 3 k-points, spin-polarised): 2.3 min on 16 vCPUs (AMD EPYC).", "HSE06 single point, 2 runs (68 atoms, 9 k-points, spin-polarised, cell with vacuum): 11 to 12 min each on 16 vCPUs (AMD EPYC).", "HSE06 single point (102 atoms, 6 k-points, spin-polarised, cell with vacuum): 20 min on 32 vCPUs (Intel Xeon).", "r²SCAN single point (102 atoms, 35 k-points, spin-polarised, cell with vacuum): 28 min on 32 vCPUs (AMD EPYC).", "r²SCAN single point (102 atoms, 6 k-points, spin-polarised, cell with vacuum): 16 min on 16 vCPUs (Intel Xeon).", "HSE06 single point, with its SCF unconverged, 2 runs (102 atoms, 6 k-points, spin-polarised, cell with vacuum): 19 min to 1.7 h each on 32 vCPUs.", "Together these used 293 vCPU-hours.", "These runs were for 4 cuts of its faces together."]}}